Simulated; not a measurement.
{"formula": "Y2ScAu", "space_group": "Imm2", "property": "orbital make-up of the electronic states", "method": {"name": "r²SCAN, with Löwdin's projections of the states", "program": "our DFT code", "known_error": "In our tests on 61 crystals, our DFT code and VASP agreed within 0.05 eV on a centre and 1 point on a share nine times in ten, but another choice of orbitals often changes a share by 10 to 60% of itself, and typically moves a centre by 0.1 eV, or by 0.3 for an early metal's d and 0.7 for a metal's p."}, "notes": ["Our DFT code projects the states on free atoms' orbitals, made orthogonal by Löwdin's method, and our own script averages over energy, so counts and shares are approximate.", "A shell's centre is the mean energy of the middle 80% of its filled states, over all its element's atoms, and its marks are the means around their 10% and 90% points. Its count includes its share of the bonds, so a formally empty shell has one too.", "Energies are from the Fermi level, and states are counted down to −12 eV, or −17 for Y 4d and Sc 3d. A shell may have gaps between its marks, so its centre is a mean and needn't be a level. Weight in a distant band can pull a mark far out, and the centre too.", "Densities of states are of both spins, and are converged to about 5%, except beside narrow peaks and in dips. Those at the Fermi level are averaged over about 0.1 eV, so beside a steep edge they take in its tail.", "The rest of the states lies in shells that aren't named, such as most elements' outer s, or in no orbital, as between the atoms. Most metals' empty p shells aren't projected on, so their neighbours' counts and shares take in part of that weight.", "The d shells of Y and Sc are wide enough to take in part of the neighbours' states, so their weight in the filled states and at the Fermi level can be too high.", "These states are calculated without spin–orbit coupling, which would split Au 5d."], "values": {"filled_shells": {"Y 4d": {"electrons_per_atom": 2.2, "centre_eV": -1.37, "lower_mark_eV": -4.6, "upper_mark_eV": -0.2}, "Sc 3d": {"electrons_per_atom": 1.8, "centre_eV": -1.08, "lower_mark_eV": -4.2, "upper_mark_eV": -0.2}, "Au 5d": {"electrons_per_atom": 9.5, "centre_eV": -5.13, "lower_mark_eV": -5.4, "upper_mark_eV": -4.7}}, "states_at_the_fermi_level_per_eV_per_atom": 0.83, "mean_states_per_eV_per_atom_in_ranges_from_the_fermi_level": {"−1.5 to 0 eV": 0.89, "−0.3 to 0 eV": 0.98, "0 to 0.3 eV": 0.76, "0 to 1.5 eV": 1.15}, "shares_at_the_fermi_level_percent": {"Y 4d": 52, "Sc 3d": 29, "Au 5d": 3, "the rest": 17}, "states_at_the_fermi_level_per_eV_per_atom_of_its_element": {"Y 4d": 0.85, "Sc 3d": 0.94, "Au 5d": 0.086}}, "structure": {"cell": {"a": 3.623, "b": 5.174, "c": 11.095}, "sites": [["Y", "2a", 0, 0, 0], ["Y", "2b", 0, 0.5, 0.2091], ["Sc", "2a", 0, 0, 0.4131], ["Au", "2b", 0, 0.5, 0.7215]], "relaxed_in": "r²SCAN", "starting_structure": "a calculated one from the Alexandria database"}, "ground_state": {"method": "r²SCAN", "program": "our DFT code", "energy_above_hull_meV_per_atom": 107, "magnetic_order": "none"}, "notes_on_the_results": {"notes": ["Within 1.5 eV of the Fermi level the density of states, per eV and atom and averaged over about 0.1 eV, is highest (1.57) at +0.50 eV. Within 1.5 eV of the Fermi level it is lowest (0.35) at the lower end of that range."]}, "run_times": {"this_property": ["Our DFT code, r²SCAN single point with density of states (4 atoms, 10×10×10 k-mesh, 19×19×19 k-mesh for the density of states): 35 s on 16 vCPUs (AMD EPYC)."]}}